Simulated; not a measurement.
{"formula": "Y3Ag2Al9", "space_group": "Immm", "property": "electron–phonon coupling and superconductivity", "method": {"name": "Harmonic phonons and their coupling to the electrons by linear response in r²SCAN, without spin–orbit coupling, and then the isotropic Eliashberg equations, with an assumed μ* of 0.13, the conventional value (arXiv:cond-mat/9604124), which we take at the phonons' root mean square energy", "program": "dft", "known_error": "In our tests on 39 superconductors it gave 0.3 to 5.5 times the measured transition temperature, and typically 1.3 times, on 20 its λ was typically 1.5 times the value inferred from experiment, and a few metals that hardly superconduct, or don't, got transitions of up to 12 K."}, "notes": ["The mesh of phonons stands for a supercell 12 Å wide. The electrons' smearing of 0.4 eV, with which the phonons were calculated, can hide a weak charge-density wave. For the sums over the Fermi surface, the phonons and their coupling were interpolated onto a much denser mesh.", "A transition temperature of zero means that none was found down to 0.1 K."], "caution": "Some of these results are doubtful; see the notes after them.", "values": {"electron_phonon_coupling_lambda": 0.26, "lambda_by_the_element_that_moves": {"Y": 0.06, "Ag": 0.06, "Al": 0.15}, "three_lowest_branches_share_of_lambda_percent": 21, "most_strongly_coupled_share_of_the_zone_that_gives_half_of_lambda_percent": 44, "superconducting_temperature_K": 0.0, "superconducting_temperature_at_other_mu_star_K": {"0.10": 0, "0.16": 0}, "superconducting_temperature_anisotropic_K": 0.0, "sommerfeld_coefficient_with_phonon_enhancement_mJ_per_K2_per_mol_of_formula_units": 11, "states_of_both_spins_at_fermi_level_per_eV_per_atom": 0.28, "plasma_energy_eV": 3.1, "root_mean_square_fermi_speed_1e6_m_per_s": 0.5, "coupling_weighted_logarithmic_mean_phonon_energy_meV": 17, "coupling_weighted_root_mean_square_phonon_energy_meV": 24, "lambda_times_mean_square_phonon_energy_meV2": 150, "phonon_energy_below_which_half_of_lambda_lies_meV": 17, "highest_phonon_energy_meV": 48}, "structure": {"cell": {"a": 4.311, "b": 10.063, "c": 12.439}, "sites": [["Y", "2a", 0, 0, 0], ["Y", "4i", 0, 0, 0.3094], ["Ag", "4h", 0, 0.2099, 0.5], ["Al", "2d", 0.5, 0, 0.5], ["Al", "8l", 0, 0.2788, 0.1335], ["Al", "8l", 0, 0.3717, 0.3386]], "relaxed_in": "r²SCAN", "starting_structure": "a calculated one from the Alexandria database"}, "ground_state": {"method": "r²SCAN", "program": "dft", "energy_above_hull_meV_per_atom": 14, "magnetic_order": "none"}, "notes_on_the_results": {"notes": ["With an eighth of the points on the mesh for the Fermi surface, λ comes out within 1%. The full mesh's density of states is within 3% of the converged one. The phonons' own mesh wasn't refined. The phonons were calculated directly at none of the wavevectors that would double the primitive cell, so an instability there could be missed."]}, "run_times": {"this_property": ["r²SCAN single point (14 atoms, 40 k-points): 9 s on 4 vCPUs (Intel Xeon).", "r²SCAN single point (14 atoms, 324 k-points): 12 s on 16 vCPUs (Intel Xeon).", "r²SCAN relaxation (14 atoms, 135 k-points, 4 steps): 10 s on 16 vCPUs (Intel Xeon).", "r²SCAN DFPT electron–phonon coupling with its ground state, Boltzmann resistivity and Eliashberg equations (14 atoms, 243 k-points, 9-point q-mesh, 4,608-point fine k- and q-mesh): 48 min on 60 vCPUs (Intel Xeon).", "Together these used 49 vCPU-hours."]}}